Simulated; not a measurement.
{"formula": "Na2HgOBr2", "space_group": "Cmcm", "property": "band gap", "method": {"name": "HSE06, without phonons or spin–orbit coupling, but for the values that name the coupling", "program": "dft", "known_error": "In our tests on crystals other than halides to which it gave 4 to 6 eV, HSE06 missed 14 measured band gaps by 0.4 eV on average, nearly always too narrow, and 28 edges of absorption by as much, either way."}, "notes": ["HSE06's band edges were sought on its k-mesh, at points where the ground state's bands lie at or near their edges, and where its own levels pointed to a narrower gap. So a place that symmetry doesn't fix is usually taken from those bands, and is only rough.", "The change that spin–orbit coupling makes to the gap is from HSE06 made self-consistent with it.", "Coordinates of k are in the reciprocal axes of the conventional cell."], "values": {"band_gap_eV": 4.01, "gap_type": "indirect", "valence_top_at": "near k = (0, 0.2, 0.2)", "conduction_bottom_at": "Γ", "least_direct_gap_eV": 4.12, "least_direct_gap_at": "Γ", "band_gap_with_spin_orbit_eV": 3.89, "least_direct_gap_with_spin_orbit_eV": 4.05}, "structure": {"cell": {"a": 13.697, "b": 7.239, "c": 6.237}, "sites": [["Na", "8g", 0.1475, 0.326, 0.25], ["Hg", "4a", 0, 0, 0], ["O", "4c", 0, 0.1771, 0.25], ["Br", "8g", 0.1523, 0.7176, 0.25]], "relaxed_in": "r²SCAN+rVV10", "starting_structure": "a calculated one from the Alexandria database"}, "ground_state": {"method": "r²SCAN+rVV10", "program": "dft", "energy_above_hull_meV_per_atom": 60, "band_gap_eV": 3.18, "band_gap_with_spin_orbit_eV": 3.06, "magnetic_order": "none"}, "notes_on_the_results": {"notes": ["At their nearest, the two edges' k-points lie 0.27 Å⁻¹ apart."]}, "run_times": {"this_property": ["HSE06 single point with band energies, 2 runs (12 atoms, 3×3×3 k-mesh): 13 s (bands at 2 k-points) and 26 s (bands at 8 k-points) on 16 vCPUs (Intel Xeon).", "HSE06+SOC single point with band energies (12 atoms, 3×3×3 k-mesh, bands at 2 k-points): 71 s on 32 vCPUs (Intel Xeon).", "Together these used 48 vCPU-minutes."]}}